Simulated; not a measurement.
{"formula": "LaScIrO6", "space_group": "P-31c", "property": "Mössbauer parameters", "of": {"nucleus": "193Ir"}, "method": {"name": "r²SCAN", "program": "dft", "known_error": "These runs use the DFT code's usual PAW data, as the ground state did."}, "notes": ["The hyperfine field rests on the calculated magnetic order, leaves out its orbital and dipolar parts, which can be as large, and isn't given as a value. It has hardly been tested at this nucleus, and may be several times off.", "Spin–orbit coupling is left out, which can move the gradients at and beside Ir. In our tests it moved some heavy elements' by next to nothing, and Bi's in Bi₂Se₃ by over half.", "The gradients are those of the magnetic state, whose order, uneven filling of the orbitals or slight distortion can give a site a gradient or an asymmetry that the structure's symmetry forbids.", "The gradient at Ir depends on how its open d shell is filled, which spin–orbit coupling, left out here, can change. In our tests on four salts of Fe with nearly degenerate d orbitals, the splittings were mostly 1.6 to 3 times too large.", "The remaining notes are on the crystal's structure and ground state.", "With spin–orbit coupling a gap in r²SCAN is usually too narrow, so it needn't be nearer the real one than the gap without.", "The magnetic orders were compared without spin–orbit coupling, which is strong on Ir, and can change which is lowest.", "r²SCAN can choose the wrong magnetic order, or give one to a crystal that really has none."], "caution": "The crystal's structure or ground state is in some doubt; see the notes after the results.", "structure": {"cell": {"a": 5.294, "c": 10.319}, "sites": [["La", "2b", 0, 0, 0], ["Sc", "2c", "1/3", "2/3", 0.25], ["Ir", "2d", "2/3", "1/3", 0.25], ["O", "12i", 0.0238, 0.3765, 0.6442]], "relaxed_in": "r²SCAN", "starting_structure": "a calculated one from the Alexandria database"}, "values": {"sites": {"Ir": {"isomer_shift_mm_per_s": 0.85, "quadrupole_splitting_mm_per_s": -0.08, "Vzz_1e21_V_per_m2": -0.5, "asymmetry": 0.42, "Vzz_axis": "at right angles to c", "contact_hyperfine_field_T": null}}}, "ground_state": {"method": "r²SCAN", "program": "dft", "energy_above_hull_meV_per_atom": 20, "magnetic_order": "antiferromagnetic", "kind_of_order_is_decided_in_this_method": null}, "notes_on_the_results": {"notes": ["The parameters are for atoms at rest. Velocities are for the γ ray of 73 keV. The splitting has the sign of eQVzz, for the ground level's tabulated quadrupole moment Q of +751 mb (Stone, IAEA, INDC(NDS)-0833, 2021).", "At Ir the calculation gives a contact hyperfine field of size 91.1 T.", "By Löwdin's projections in the DFT code, Ir's d orbitals hold 6.52 electrons, and dxy + dx²−y² − (dxz + dyz)/2 − dz² is +0.01, with z along the axis of Vzz. These counts move charge from anions to cations, so they compare only between sites with like neighbours, and to about 0.03 electron. A positive imbalance makes Vzz more positive, but uneven p orbitals, which aren't counted, often outweigh it.", "The isomer shift is against Ir metal, from the density at the nucleus by a straight line that is fitted to the measured shifts of 7 sites. So few sites make the known error itself unsure, and five of them are complex ions, which we calculated in salts of our own choice.", "The remaining notes are on the crystal's structure and ground state.", "The magnetic order is undecided, since the states that were compared may fill their orbitals differently.", "The ground state's band edges weren't searched for again with spin–orbit coupling, so its gap with that may be too wide.", "Without a U, the gap in r²SCAN of a compound with moments on an open d shell can be several times too narrow.", "We don't give a verdict on whether the magnetic order is decided, which is in doubt."]}, "run_times": {"this_property": ["r²SCAN single point with electric field gradients (36 atoms, 90 k-points, spin-polarised): 32 s on 16 vCPUs (AMD EPYC).", "r²SCAN single point (36 atoms, 90 k-points, spin-polarised): 40 s on 16 vCPUs (AMD EPYC).", "Together these used 19 vCPU-minutes."]}}